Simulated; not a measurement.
{"material": "amorphous SiO₂/largely crystalline HfO₂ with an oxide layer of 50% Dy and 50% Nb", "family": "dipole layers between amorphous silica and largely crystalline hafnia", "design": {"dopant": "Dy", "codopant": "Nb", "share": 50}, "added_cations_1e14_per_cm2": {"Dy": 3.63, "Nb": 3.63}, "method": "Learned potentials made this structure. NEP89 quenched the two films, and PET-MAD relaxed them, and then, with every mass set to 25 u, melted the middle of the stack at 5000 K, held it at 3200 K for 4.5 ps, cooled it to 1400 K in 9 ps and then to 100 K, and relaxed it. r²SCAN in our DFT code at 500 eV (PAW, Γ point, dipole correction) then relaxed it for up to 12 steps, towards 0.12 eV/Å. Atoms tagged 0 stayed where the potentials put them, and those tagged 2 moved as one body. The undoped stacks' and crystalline oxides' values were calculated beforehand in our DFT code, with the same PAW files. A threshold shift is the vacuum step of a blank, which is the same stack with a layer of HfO₂, less this stack's. The learned potential is poor for open 4f shells, so it melted Y in place of Dy, and only the DFT relaxation tells the two apart. There Dy is trivalent, with its 4f electrons held in the core, so their levels are left out of the gap.", "check_against_measurements": "This method missed its check: for six elements, differences between mean shifts were 0.32 V off, where 0.25 was allowed and predicting no change gives 0.44. That supports a large change's direction, and not its size. The other quantities are unchecked. Measured with Dy alone, in other stacks: about −0.25 V from a 1 nm cap, of which an unknown share reached the interface (Van Elshocht et al., Journal of Vacuum Science and Technology B 27, 209, 2009). No measured shift was compared for Nb.", "limits": "There is no silicon channel, gate metal or fixed charge, and the layer was put at the interface by hand. The potentials have no explicit long-range electrostatics. PET-MAD's energies favour large dipoles more than r²SCAN's do, so it probably exaggerates differences between layers. The slab's free faces can set its gap. The melt's height is fixed by an assumed volume for each oxide, which the added thickness mostly repeats.", "note": "This is one small glass. Its step scatters from glass to glass by 0.6 to 1.2 V, depending on the layer, so only the mean of many is a prediction. A state's shares are as our DFT code divides it among the atoms, and another division would give other shares.", "caution": "Some of these results are doubtful; see the notes after them.", "zero_of_the_shifts": "The blank only adds HfO₂ to HfO₂, which should shift nothing, yet its vacuum step lies 0.26 ± 0.05 V from that of the stack with no layer, for an unknown cause. So the zero of these shifts is unsure by about that much, and those from the blank were mostly more negative than the measured ones.", "threshold_shift_of_all_cells_V": {"mean": -0.308, "standard_error": 0.074, "cells": 126, "mean_from_the_stack_with_no_layer": -0.041}, "r2SCAN": {"vacuum_step_hafnia_less_silica_eV": -0.145, "slab_gap_eV": 3.325, "highest_filled_state_shares": {"O": 0.94, "Si": 0.0, "Hf": 0.06, "Nb": 0.0, "Dy": 0.0}, "lowest_empty_state_shares": {"O": 0.32, "Si": 0.01, "Hf": 0.03, "Nb": 0.64, "Dy": 0.0}, "threshold_shift_V": -1.194, "largest_force_left_eV_per_angstrom": 0.843, "dopants": {"Dy": {"effective_coordination_number": 5.85, "oxygen_bond_angstrom": 2.282, "share_of_its_oxygens_on_Si": 0.29, "share_of_its_oxygens_on_Hf": 0.57}, "Nb": {"effective_coordination_number": 4.31, "oxygen_bond_angstrom": 1.913, "share_of_its_oxygens_on_Si": 0.22, "share_of_its_oxygens_on_Hf": 0.56}}, "Si_O_Si_bridges": 42, "oxygens_on_one_Si": 11, "O_O_bonds": 0}, "structure_from_the_learned_potentials": {"cell_angstrom": [10.5, 10.5, 30.0], "elements": "O Si O O O O Si O O O Si O O O Si O O Si O Si O Si O O O Si O Si Si O Si Si O O O O Si O O O O O Si O O O O O Si Si Si Si O O O O O O O O Si O O Si Si Si O O Si O Si O Hf O O O Hf Hf Hf O O O Hf Hf O O O Hf Hf O O Hf O O O O Hf O O Hf Hf Hf O O O O O O Hf O Hf O O O O O Hf O Hf Hf O Hf O Hf O O O O O O Hf O Hf O O O O O Hf Hf O O O O O O O Nb O Dy O O Nb Nb O O Nb O O O Dy O O O Dy O Dy O", "tags": "101011110110010110111010100010111101110000100001001010100100000101101100222222211122122112121111122112221122211121212121212121212211221212111211111111111111111111111111", "positions_angstrom": [[6.509, 0.504, 16.006], [9.276, 6.598, 8.999], [1.151, 10.391, 10.251], [2.996, 5.014, 5.282], [6.709, 2.596, 10.848], [4.388, 6.55, 12.645], [8.41, 7.258, 11.937], [8.999, 0.893, 10.855], [1.563, 6.036, 7.013], [9.292, 8.587, 12.084], [0.083, 0.687, 11.244], [9.256, 2.443, 7.567], [2.486, 1.594, 9.006], [6.836, 7.554, 12.193], [8.118, 1.306, 7.456], [6.399, 0.091, 11.044], [5.133, 3.898, 12.5], [5.619, 5.34, 8.553], [3.662, 0.684, 11.249], [2.716, 0.279, 10.009], [4.258, 9.159, 17.307], [3.418, 9.474, 7.536], [5.805, 3.154, 15.047], [8.483, 7.932, 8.481], [4.746, 9.121, 12.391], [4.455, 5.193, 5.985], [5.246, 6.572, 5.623], [1.819, 4.564, 6.35], [5.387, 7.739, 12.938], [4.248, 5.209, 7.643], [5.047, 0.131, 11.965], [1.35, 3.32, 10.258], [3.762, 4.728, 14.613], [8.748, 3.918, 14.374], [0.328, 7.123, 8.946], [7.583, 4.599, 11.953], [0.197, 8.81, 12.926], [2.173, 4.443, 10.928], [0.644, 3.569, 8.854], [4.739, 2.2, 7.699], [10.146, 8.079, 6.571], [4.772, 8.794, 6.96], [0.882, 8.44, 15.852], [6.522, 4.073, 8.034], [7.016, 1.912, 6.422], [3.622, 9.763, 9.139], [6.17, 6.789, 8.081], [6.6, 5.302, 14.274], [5.922, 2.996, 6.943], [5.887, 7.631, 6.708], [7.422, 1.2, 10.463], [8.675, 8.676, 7.055], [2.316, 7.733, 15.269], [8.685, 10.321, 7.104], [0.699, 2.22, 11.202], [0.257, 4.085, 6.246], [2.465, 3.141, 6.871], [8.873, 6.344, 13.226], [2.119, 8.528, 7.389], [7.323, 1.287, 8.87], [10.026, 3.853, 7.7], [3.101, 0.407, 6.803], [5.366, 3.873, 5.683], [6.212, 4.046, 11.303], [0.922, 7.451, 7.452], [8.015, 5.001, 13.445], [8.753, 6.474, 10.529], [9.201, 5.213, 8.1], [5.213, 4.359, 14.064], [5.603, 5.05, 10.152], [3.167, 1.871, 7.551], [7.318, 8.254, 6.217], [9.695, 2.375, 23.188], [8.34, 9.379, 24.649], [3.089, 5.875, 24.659], [8.34, 5.874, 24.65], [9.708, 5.874, 23.182], [7.038, 4.122, 24.288], [9.707, 9.376, 23.18], [9.423, 5.897, 21.174], [1.748, 9.428, 20.475], [7.002, 2.542, 20.477], [1.793, 7.625, 24.289], [7.045, 7.626, 24.28], [6.833, 7.925, 18.722], [8.281, 0.639, 22.698], [5.89, 2.377, 24.717], [2.923, 0.327, 17.221], [8.213, 7.587, 20.516], [3.031, 4.117, 22.708], [0.091, 7.467, 16.846], [1.785, 0.627, 24.296], [6.812, 0.443, 18.856], [4.233, 9.526, 21.106], [6.901, 9.349, 20.846], [6.833, 5.611, 17.13], [5.474, 9.33, 19.432], [0.637, 2.375, 24.718], [5.56, 4.123, 22.904], [7.549, 3.987, 16.271], [3.039, 4.004, 20.506], [4.455, 5.875, 23.186], [0.312, 4.123, 22.905], [5.9, 5.88, 24.708], [4.229, 0.562, 19.029], [6.823, 2.769, 17.683], [3.044, 7.627, 22.704], [5.559, 0.629, 22.904], [4.443, 2.376, 23.195], [9.508, 2.316, 21.068], [2.766, 0.587, 20.586], [1.547, 6.524, 19.637], [5.901, 9.374, 24.71], [1.68, 2.377, 20.941], [5.57, 7.627, 22.892], [3.749, 10.435, 15.231], [7.038, 0.628, 24.287], [9.659, 4.122, 19.102], [4.455, 9.377, 23.188], [0.302, 5.766, 18.314], [3.081, 2.378, 24.677], [2.746, 7.719, 20.624], [8.282, 4.116, 22.7], [8.31, 4.226, 20.633], [0.648, 5.879, 24.712], [4.237, 7.726, 19.346], [3.089, 9.378, 24.66], [4.26, 2.396, 20.947], [0.311, 0.63, 22.905], [3.03, 0.639, 22.709], [5.557, 2.236, 19.169], [3.941, 5.756, 21.022], [1.787, 4.122, 24.295], [8.332, 2.377, 24.668], [7.006, 5.726, 20.378], [0.322, 7.626, 22.895], [8.958, 2.257, 16.324], [8.295, 7.627, 22.695], [8.208, 0.501, 20.582], [0.352, 2.439, 19.431], [9.371, 9.372, 20.995], [0.647, 9.372, 24.711], [10.467, 8.705, 14.536], [9.316, 1.057, 18.863], [0.847, 4.754, 13.898], [0.346, 10.445, 12.641], [9.253, 7.006, 18.894], [0.185, 4.072, 15.432], [4.418, 3.963, 18.839], [8.304, 7.421, 17.038], [1.762, 1.116, 18.7], [1.309, 7.763, 12.459], [4.059, 7.895, 15.938], [8.151, 0.862, 17.278], [4.024, 1.998, 16.686], [9.306, 5.063, 16.599], [5.097, 1.198, 15.152], [1.357, 2.764, 15.942], [1.395, 9.773, 16.582], [5.456, 7.933, 14.613], [5.474, 6.018, 18.851], [5.344, 1.063, 13.247], [1.721, 3.984, 18.882], [4.151, 6.341, 16.885], [3.121, 4.083, 16.773], [1.303, 5.232, 16.573], [2.353, 5.879, 12.744], [8.61, 9.679, 16.833]]}, "structure_after_r2SCAN": {"cell_angstrom": [10.5, 10.5, 30.0], "elements": "O Si O O O O Si O O O Si O O O Si O O Si O Si O Si O O O Si O Si Si O Si Si O O O O Si O O O O O Si O O O O O Si Si Si Si O O O O O O O O Si O O Si Si Si O O Si O Si O Hf O O O Hf Hf Hf O O O Hf Hf O O O Hf Hf O O Hf O O O O Hf O O Hf Hf Hf O O O O O O Hf O Hf O O O O O Hf O Hf Hf O Hf O Hf O O O O O O Hf O Hf O O O O O Hf Hf O O O O O O O Nb O Dy O O Nb Nb O O Nb O O O Dy O O O Dy O Dy O", "tags": "101011110110010110111010100010111101110000100001001010100100000101101100222222211122122112121111122112221122211121212121212121212211221212111211111111111111111111111111", "positions_angstrom": [[6.623, 0.442, 15.795], [9.276, 6.598, 8.999], [1.108, 10.425, 10.23], [2.996, 5.014, 5.282], [6.623, 2.529, 10.829], [4.265, 6.459, 12.514], [8.332, 7.234, 11.954], [8.932, 0.852, 10.854], [1.563, 6.036, 7.013], [9.152, 8.594, 12.196], [0.021, 0.694, 11.219], [9.256, 2.443, 7.567], [2.486, 1.594, 9.006], [6.742, 7.478, 12.158], [8.118, 1.306, 7.456], [6.33, 0.009, 10.952], [5.059, 3.818, 12.441], [5.619, 5.34, 8.553], [3.614, 0.67, 11.249], [2.687, 0.288, 9.99], [4.567, 9.092, 17.107], [3.418, 9.474, 7.536], [5.727, 3.122, 14.976], [8.483, 7.932, 8.481], [4.664, 9.052, 12.303], [4.455, 5.193, 5.985], [5.246, 6.572, 5.623], [1.819, 4.564, 6.35], [5.254, 7.644, 12.848], [4.248, 5.209, 7.643], [5.0, 0.059, 11.905], [1.159, 3.453, 10.356], [3.685, 4.652, 14.564], [8.596, 3.784, 14.27], [0.328, 7.123, 8.946], [7.534, 4.562, 11.858], [0.126, 8.824, 12.911], [1.952, 4.577, 11.035], [0.644, 3.569, 8.854], [4.739, 2.2, 7.699], [10.146, 8.079, 6.571], [4.772, 8.794, 6.96], [1.018, 8.03, 15.675], [6.522, 4.073, 8.034], [7.016, 1.912, 6.422], [3.622, 9.763, 9.139], [6.17, 6.789, 8.081], [6.496, 5.276, 14.141], [5.922, 2.996, 6.943], [5.887, 7.631, 6.708], [7.36, 1.148, 10.456], [8.675, 8.676, 7.055], [2.26, 7.216, 14.884], [8.685, 10.321, 7.104], [0.561, 2.257, 11.202], [0.257, 4.085, 6.246], [2.465, 3.141, 6.871], [8.802, 6.274, 13.21], [2.119, 8.528, 7.389], [7.323, 1.287, 8.87], [10.026, 3.853, 7.7], [3.101, 0.407, 6.803], [5.366, 3.873, 5.683], [6.147, 3.991, 11.263], [0.922, 7.451, 7.452], [7.93, 4.927, 13.374], [8.75, 6.499, 10.53], [9.201, 5.213, 8.1], [5.13, 4.327, 13.985], [5.546, 5.016, 10.131], [3.167, 1.871, 7.551], [7.318, 8.254, 6.217], [9.738, 2.159, 23.042], [8.384, 9.162, 24.502], [3.133, 5.658, 24.512], [8.383, 5.658, 24.503], [9.751, 5.657, 23.035], [7.082, 3.906, 24.141], [9.751, 9.16, 23.033], [9.481, 5.682, 21.014], [1.783, 9.208, 20.362], [7.046, 2.342, 20.292], [1.836, 7.408, 24.142], [7.088, 7.409, 24.133], [6.892, 7.718, 18.622], [8.325, 0.422, 22.552], [5.934, 2.161, 24.57], [3.099, 0.176, 17.152], [8.266, 7.383, 20.378], [3.075, 3.901, 22.561], [0.084, 7.184, 16.647], [1.829, 0.41, 24.149], [6.853, 0.256, 18.673], [4.281, 9.308, 20.96], [6.947, 9.174, 20.707], [6.812, 5.48, 16.974], [5.534, 9.142, 19.276], [0.681, 2.159, 24.571], [5.604, 3.906, 22.757], [7.554, 3.866, 16.169], [3.11, 3.788, 20.381], [4.499, 5.659, 23.039], [0.355, 3.906, 22.759], [5.943, 5.664, 24.562], [4.257, 0.353, 18.925], [6.957, 2.582, 17.551], [3.088, 7.411, 22.557], [5.603, 0.413, 22.757], [4.487, 2.16, 23.048], [9.563, 2.103, 20.919], [2.801, 0.349, 20.473], [1.607, 6.34, 19.458], [5.944, 9.157, 24.563], [1.74, 2.148, 20.796], [5.614, 7.41, 22.745], [3.704, 10.524, 15.109], [7.082, 0.412, 24.14], [9.704, 3.896, 18.961], [4.498, 9.16, 23.041], [0.312, 5.547, 18.213], [3.125, 2.162, 24.53], [2.801, 7.509, 20.475], [8.326, 3.9, 22.553], [8.351, 4.01, 20.496], [0.692, 5.662, 24.566], [4.248, 7.577, 19.144], [3.132, 9.162, 24.513], [4.326, 2.188, 20.789], [0.355, 0.413, 22.758], [3.074, 0.422, 22.562], [5.591, 2.039, 18.986], [3.993, 5.567, 20.856], [1.83, 3.906, 24.148], [8.375, 2.161, 24.521], [7.062, 5.512, 20.216], [0.366, 7.409, 22.748], [9.124, 2.119, 16.163], [8.338, 7.411, 22.548], [8.254, 0.294, 20.435], [0.416, 2.226, 19.293], [9.418, 9.172, 20.833], [0.691, 9.156, 24.564], [10.568, 8.764, 14.547], [9.366, 0.87, 18.712], [0.762, 4.391, 13.864], [0.282, 10.452, 12.613], [9.302, 6.832, 18.748], [0.163, 3.714, 15.42], [4.484, 3.797, 18.71], [8.321, 7.254, 16.922], [1.781, 0.858, 18.529], [1.165, 7.751, 12.365], [3.92, 7.783, 15.882], [8.232, 0.73, 17.12], [4.234, 1.858, 16.766], [9.308, 4.849, 16.505], [5.162, 1.161, 15.053], [1.476, 2.488, 15.936], [2.031, 8.983, 16.583], [5.25, 7.817, 14.516], [5.489, 5.853, 18.749], [5.382, 0.995, 13.159], [1.785, 3.774, 18.777], [4.091, 6.254, 16.81], [3.132, 3.898, 16.718], [1.273, 4.946, 16.484], [2.204, 5.909, 12.946], [8.625, 9.522, 16.712]]}, "notes_on_the_results": {"known_limit": "Where our DFT code holds a lanthanide's 4f shell in the core, it uses pslibrary's PAW files with an added f projector. That projector was set by agreement with VASP, so a repeat in VASP isn't wholly independent. "}, "run_times": ["melt and quench of 2 cells with the learned potential PET-MAD, 64 runs (168 atoms): 1,987 to 5,715 s each on 4 vCPUs (AMD EPYC, Intel Xeon).", "r²SCAN relaxation in our DFT code, 127 runs (168 atoms): 121 to 622 s each on 16 vCPUs (AMD EPYC, Intel Xeon).", "HSE06 single point in our DFT code, 4 runs (168 atoms): 424 to 1,151 s each on 16 vCPUs (AMD EPYC, Intel Xeon)."]}